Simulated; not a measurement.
{"material": "amorphous B₅₇N₃₁H₁₂ at 2.640 g/cm³", "family": "covalent amorphous films", "design": {"base": "B", "second": "H", "second_percent": 12, "third": "N", "third_percent": 31, "fourth": null, "fourth_percent": 0, "packing": 88}, "nominal_atomic_percent": {"B": 57.0, "H": 12.0, "N": 31.0}, "method": "One cell of this glass, which learned potentials quenched from the melt and DFT then relaxed. One cell's values scatter about the glass's. Springs hindered gas molecules from forming while it was hot, and where there is Si they also hinder any O from bonding to C or H. The density is an input. So fast a quench leaves far more dangling bonds than a real film has, and the composition may really crystallise or unmix. VASP then calculated the cells in r²SCAN+rVV10 at one k-point, without spin. A learned potential proposes how the ions follow a strain or a field, and directions in which it slides are pinned. That can leave one cell's modulus a fifth too high. The moduli are Voigt's averages, an upper bound. Neighbours are counted within 0.4 Å of the sum of their covalent radii but not across four-membered rings, and their means are over the atoms other than hydrogen. The mean bond length averages each kind of bond's median, and leaves out bonds to hydrogen. The formation energy is from the elements' crystals and molecules, with no correction. The electrons' responses are plain r²SCAN's. The spectrum is of independent electrons on a finer mesh, with the empty bands raised by HSE06's shift. The index is at 633 nm, from ε∞ in a finite field, with that spectrum's dispersion.", "check_against_measurements": {"summary": "Against measurements on deposited films, at their measured densities, this method's mean error, and its root-mean-square error in a change, were: Young's modulus 15% high and 31% (9 cases, and 4 with no value); index 31% high and 76% (10 cases, and 7 with no value); dielectric constant κ 4% low and 23% (13 cases, and 1 with no value). Over amorphous materials of all sorts, they were 1% high and 2% for 50 bond lengths, and 1% high and 13% for 53 coordination numbers. The index did no better than predicting no change. No formation energy or thermal conductivity was compared.", "properties": {"Young's modulus": {"bar": "missed, with an error in a change of 31%, against a bar of 22% and 143% for predicting no change", "least_change_taken_as_resolved": "37%"}, "dielectric constant κ": {"bar": "missed, with an error in a change of 23%, against a bar of 15% and 40% for predicting no change", "least_change_taken_as_resolved": "27%"}, "mean bond length": {"bar": "missed, with an error in a change of 2.7% among films, against a bar of 2% and 22% for predicting no change", "least_change_taken_as_resolved": "4%"}, "mean coordination number": {"bar": "missed, with an error in a change of 13% (15% among films), against a bar of 10% and 69% for predicting no change", "least_change_taken_as_resolved": "17%"}}, "failed": {"refractive index": "an error in a change of 76%, against a bar of 3.5% and 18% for predicting no change"}}, "atoms_in_the_cell": {"B": 60, "H": 13, "N": 33}, "density_g_per_cm3": 2.64, "youngs_modulus_gpa": 390.784, "mean_coordination": 4.065, "mean_bond_length_angstrom": 1.611, "formation_energy_ev_per_atom": -0.437, "pressure_gpa": 8.008, "static_dielectric_constant": 11.462, "refractive_index": 3.041, "bulk_modulus_gpa": 220.14, "shear_modulus_gpa": 162.267, "electronic_dielectric_constant": 7.604, "hse06_gap_between_levels_at_gamma_ev": 1.407, "failures": [], "structure_from_the_learned_potential": {"cubic_cell_side_angstrom": 8.908, "positions_angstrom": {"B": [[1.185, 1.811, 5.9], [0.47, 7.442, 5.554], [6.52, 5.966, 6.332], [6.218, 3.017, 8.189], [3.604, 7.951, 1.28], [4.856, 0.628, 4.43], [5.179, 8.772, 1.381], [0.123, 1.778, 8.124], [7.993, 5.311, 5.721], [1.768, 8.4, 6.713], [6.066, 8.394, 5.058], [3.693, 6.831, 4.578], [4.836, 7.126, 0.499], [2.394, 7.926, 0.149], [1.238, 3.672, 1.452], [8.861, 2.564, 3.68], [5.034, 2.806, 5.804], [1.521, 2.209, 0.085], [6.8, 0.125, 2.221], [4.21, 8.166, 7.167], [3.984, 2.867, 0.439], [2.717, 6.23, 7.657], [0.277, 5.758, 3.714], [8.271, 0.143, 6.282], [7.64, 7.544, 2.618], [1.836, 4.73, 3.011], [4.038, 4.169, 3.993], [0.262, 4.152, 3.029], [1.382, 1.88, 1.768], [5.37, 6.658, 5.082], [3.391, 1.661, 7.33], [7.338, 3.674, 1.251], [7.697, 1.536, 1.466], [2.548, 4.731, 1.231], [5.087, 5.939, 7.11], [1.374, 5.363, 7.936], [5.308, 1.035, 2.758], [5.447, 0.823, 8.835], [7.958, 4.735, 7.748], [6.612, 5.468, 4.626], [6.466, 7.022, 3.792], [6.075, 2.352, 1.813], [6.465, 3.853, 3.941], [6.616, 7.45, 7.408], [7.103, 0.187, 8.873], [1.584, 3.279, 4.741], [3.749, 0.551, 2.099], [1.066, 6.853, 1.741], [4.383, 8.14, 5.396], [3.181, 0.432, 5.043], [7.355, 8.494, 3.94], [7.661, 2.687, 6.064], [8.857, 7.276, 8.372], [0.925, 3.717, 6.219], [6.136, 7.21, 2.112], [5.989, 0.93, 7.119], [2.991, 7.165, 2.676], [5.022, 4.711, 1.875], [2.334, 1.133, 3.839], [3.202, 4.099, 6.937]], "H": [[4.447, 4.999, 3.078], [1.726, 7.765, 5.399], [6.969, 1.774, 4.269], [2.153, 7.809, 3.242], [4.025, 6.831, 3.349], [8.677, 5.134, 1.189], [7.393, 6.111, 3.904], [0.073, 0.649, 2.736], [2.8, 6.222, 5.007], [6.331, 5.714, 0.65], [1.341, 1.114, 0.77], [5.189, 1.576, 5.135], [0.409, 0.252, 4.375]], "N": [[0.332, 8.049, 6.98], [5.162, 7.228, 7.916], [8.072, 1.259, 0.048], [1.187, 1.877, 4.424], [2.651, 4.046, 4.041], [5.142, 3.602, 4.62], [0.008, 6.784, 2.661], [7.468, 7.733, 8.576], [8.688, 4.187, 1.588], [5.402, 2.308, 0.327], [2.941, 2.157, 8.68], [4.575, 0.673, 7.548], [3.788, 5.377, 7.215], [2.319, 0.89, 6.368], [3.878, 4.129, 1.105], [6.289, 2.44, 6.782], [2.792, 7.721, 7.57], [1.069, 7.611, 0.509], [5.584, 6.058, 1.264], [8.731, 1.613, 6.595], [1.775, 4.181, 7.198], [7.069, 4.0, 8.687], [8.35, 4.006, 6.436], [0.243, 6.06, 5.148], [7.485, 2.644, 4.478], [8.589, 8.622, 4.822], [0.025, 5.73, 8.17], [8.904, 1.618, 2.429], [6.217, 3.836, 2.299], [2.588, 1.33, 2.491], [3.81, 2.881, 6.535], [6.752, 8.747, 6.431], [2.262, 5.917, 2.12]]}}, "structure_relaxed_by_dft": {"cubic_cell_side_angstrom": 8.908, "positions_angstrom": {"B": [[1.167, 1.651, 5.932], [0.438, 7.446, 5.445], [6.37, 5.971, 6.289], [6.283, 2.975, 8.227], [3.621, 7.946, 1.301], [4.853, 0.63, 4.5], [5.194, 8.746, 1.378], [0.162, 1.809, 8.14], [7.831, 5.367, 5.784], [1.752, 8.46, 6.941], [6.027, 8.348, 5.097], [3.556, 6.932, 4.544], [4.858, 7.11, 0.508], [2.401, 7.929, 0.194], [1.273, 3.641, 1.298], [0.008, 2.582, 3.736], [5.095, 2.87, 5.868], [1.576, 2.266, 0.101], [6.846, 0.142, 2.16], [4.214, 8.135, 7.172], [4.02, 2.879, 0.434], [2.699, 6.173, 7.707], [0.097, 5.736, 3.712], [8.271, 0.146, 6.273], [7.609, 7.541, 2.63], [1.906, 4.629, 2.819], [4.091, 4.135, 3.953], [0.262, 4.229, 3.146], [1.467, 1.862, 1.786], [5.274, 6.705, 5.05], [3.431, 1.664, 7.321], [7.402, 3.596, 1.31], [7.779, 1.519, 1.479], [2.547, 4.755, 1.118], [5.051, 5.859, 7.177], [1.426, 5.195, 8.122], [5.399, 0.964, 2.797], [5.428, 0.801, 8.849], [8.074, 4.645, 7.879], [6.426, 5.461, 4.634], [6.379, 7.087, 3.787], [6.098, 2.328, 1.836], [6.525, 3.85, 3.922], [6.63, 7.429, 7.388], [7.142, 0.203, 8.798], [1.475, 3.557, 4.513], [3.755, 0.505, 2.141], [1.012, 6.856, 1.732], [4.361, 8.134, 5.424], [3.15, 0.287, 5.025], [7.259, 8.576, 3.917], [7.694, 2.72, 6.09], [8.875, 7.235, 8.378], [0.86, 4.108, 6.006], [6.13, 7.245, 2.028], [6.021, 0.895, 7.174], [2.994, 7.106, 2.651], [5.051, 4.693, 1.874], [2.388, 1.197, 3.922], [3.168, 4.07, 6.853]], "H": [[4.511, 5.031, 3.071], [1.507, 7.703, 5.002], [6.998, 1.816, 4.284], [2.201, 7.761, 3.264], [4.023, 6.755, 3.327], [8.701, 5.079, 1.294], [7.235, 6.191, 3.89], [0.198, 0.675, 2.781], [2.704, 6.263, 4.995], [6.356, 5.692, 0.625], [1.397, 1.102, 0.794], [5.266, 1.544, 5.163], [0.357, 0.264, 4.327]], "N": [[0.371, 8.034, 6.924], [5.158, 7.192, 7.932], [8.113, 1.276, 0.054], [1.269, 2.005, 4.547], [2.735, 4.049, 3.888], [5.211, 3.628, 4.638], [8.878, 6.796, 2.663], [7.487, 7.719, 8.565], [8.758, 4.11, 1.653], [5.432, 2.296, 0.35], [2.981, 2.184, 8.657], [4.585, 0.657, 7.556], [3.747, 5.35, 7.17], [2.283, 0.831, 6.442], [3.913, 4.135, 1.087], [6.32, 2.434, 6.809], [2.786, 7.681, 7.613], [1.053, 7.654, 0.515], [5.611, 6.032, 1.245], [8.764, 1.645, 6.618], [1.736, 4.146, 7.085], [7.151, 3.941, 8.748], [8.284, 4.09, 6.457], [0.041, 6.08, 5.141], [7.533, 2.669, 4.494], [8.48, 8.738, 4.781], [0.063, 5.691, 8.272], [0.087, 1.641, 2.475], [6.247, 3.811, 2.32], [2.64, 1.338, 2.55], [3.827, 2.867, 6.494], [6.763, 8.719, 6.443], [2.206, 5.922, 2.057]]}}, "run_times": ["melt and quenches on learned NEPs in LAMMPS, and an anneal on PET-MAD-S 1.6, 6 runs (106 to 110 atoms): 7,137 to 7,267 s each on 4 vCPUs (AMD EPYC).", "r²SCAN+rVV10 relaxation in VASP, 6 runs (106 to 110 atoms): 280 to 714 s each on 16 vCPUs (AMD EPYC, Intel Xeon).", "r²SCAN response to a field in VASP, 4 runs (106 to 110 atoms): 530 to 776 s each on 16 vCPUs (AMD EPYC, Intel Xeon).", "r²SCAN+rVV10 force constants in VASP, 3 runs (106 to 110 atoms): 535 to 692 s each on 16 vCPUs (AMD EPYC, Intel Xeon).", "r²SCAN+rVV10 elastic constants in VASP, 5 runs (106 to 110 atoms): 732 to 1,168 s each on 16 vCPUs (AMD EPYC, Intel Xeon).", "HSE06 levels in VASP, 4 runs (106 to 110 atoms): 64 to 113 s each on 16 vCPUs (AMD EPYC, Intel Xeon).", "r²SCAN optical spectrum in VASP, 4 runs (106 to 110 atoms): 244 to 354 s each on 16 vCPUs (AMD EPYC).", "r²SCAN+rVV10 force constants in VASP, with no result: 420 s on 16 vCPUs (AMD EPYC).", "r²SCAN+rVV10 elastic constants in VASP, with no result: 439 s on 16 vCPUs (AMD EPYC)."]}